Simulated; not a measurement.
{"formula": "LaBiV2O8", "space_group": "I-4m2", "property": "band gap under pressure", "method": {"name": "r²SCAN, from cells of slightly less and more volume with the shape and atoms relaxed, at 0 K", "program": "dft", "known_error": "In our tests of r²SCAN on nine mostly stiff crystals without moments, the gap's dE/d ln V was on average 1.0 eV from the measured one and its dE/dP 7 meV per GPa, though a soft crystal's error per GPa can be many times that."}, "notes": ["The slopes leave out spin–orbit coupling, which can change them.", "The remaining notes are on the crystal's structure and ground state.", "With spin–orbit coupling a gap in r²SCAN is usually too narrow, so it needn't be nearer the real one than the gap without."], "values": {"gap_slope_with_pressure_meV_per_GPa": -22.4, "gap_slope_with_log_volume_eV": 2.57, "least_direct_gap_slope_with_log_volume_eV": -1.06, "hydrostatic_bulk_modulus_GPa": 115}, "structure": {"cell": {"a": 7.389, "c": 6.494}, "sites": [["La", "2a", 0, 0, 0], ["Bi", "2c", 0, 0.5, 0.25], ["V", "2b", 0, 0, 0.5], ["V", "2d", 0, 0.5, 0.75], ["O", "8i", 0.1804, 0, 0.6656], ["O", "8i", 0.323, 0, 0.0799]], "relaxed_in": "r²SCAN", "starting_structure": "a calculated one from the Materials Project"}, "ground_state": {"method": "r²SCAN", "program": "dft", "energy_above_hull_meV_per_atom": 7, "band_gap_eV": 3.45, "band_gap_with_spin_orbit_eV": 3.2, "magnetic_order": "none"}, "notes_on_the_results": {"notes": ["With 2% less and more volume (steps of 0.02 in ln V), and the shape and atoms relaxed, the pressure changes by +2.44 and −2.15 GPa, which is a bulk modulus of 115 GPa. Each 1% of volume changes a by 0.43% and c by 0.14%.", "The r²SCAN gap changes by −54 meV when squeezed and by +49 meV when stretched, so dE/d ln V is 2.57 eV and dE/dP is −22.4 meV per GPa.", "The least direct gap changes by +23 meV when squeezed and by −20 meV when stretched, so its dE/d ln V is −1.06 eV and its dE/dP is 9.3 meV per GPa.", "The remaining notes are on the crystal's structure and ground state.", "Without spin–orbit coupling, a wide gap in r²SCAN of an oxide of Bi is typically within about 10% of the measured edge of absorption."]}, "run_times": {"this_property": ["r²SCAN relaxation in a fixed cell, 5 runs (12 atoms, 6×6×6 k-mesh): from 8 s (1 step) to 17 s (4 steps) on 16 vCPUs (AMD EPYC), summing to 62 s.", "r²SCAN single point with band energies, 3 runs (12 atoms, bands at 39 k-points): from 11 s (4×4×4 k-mesh) to 13 s (45 k-points) on 4 vCPUs (AMD EPYC), summing to 37 s.", "Together these used 19 vCPU-minutes."]}}